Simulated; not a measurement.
{"formula": "GaPBr", "space_group": "R-3m", "property": "Bader charges", "method": {"name": "r²SCAN+rVV10, with Bader's analysis of the density", "program": "our DFT code", "known_error": "In our tests on over 100 crystals, our DFT code's and VASP's mean charges of an element differed by 0.01 e in the median, and by about 0.3 e at most, in perchlorates, where our DFT code's match a calculation with all the electrons."}, "notes": ["A Bader charge is not an oxidation state: in a salt it's usually smaller, and in an alloy it also counts how the atoms share the space.", "Our own script averages the atoms' charges, and gives any maximum of the density on a bond between two like atoms of a non-metal or metalloid to those atoms."], "caution": "The crystal's structure or ground state is in some doubt; see the notes after the results.", "values": {"mean_charges_e": {"Ga": 1.06, "P": -0.61, "Br": -0.45}, "mean_basin_volumes_Å3": {"Ga": 14.2, "P": 23.7, "Br": 36.5}}, "structure": {"cell": {"a": 3.898, "c": 33.94}, "sites": [["Ga", "6c", 0, 0, 0.2225], ["P", "6c", 0, 0, 0.4676], ["Br", "6c", 0, 0, 0.2894]], "relaxed_in": "r²SCAN+rVV10", "starting_structure": "a calculated one from the Alexandria database"}, "ground_state": {"method": "r²SCAN+rVV10", "program": "our DFT code", "energy_above_hull_meV_per_atom": 27, "magnetic_order": "none"}, "notes_on_the_results": {"notes": ["The remaining notes are on the crystal's structure and ground state.", "The crystal's relaxation began in space group C2/m with 6 atoms in the primitive cell, and ended within 0.03 Å of the higher symmetry of space group R-3m.", "At its size, the gap in r²SCAN+rVV10 is typically 20 to 40% too narrow, by our tests, and can be under half the real one."]}, "run_times": {"this_property": ["Our DFT code, r²SCAN+rVV10 single point with Bader charges (6 atoms, 300 k-points): 25 s on 4 vCPUs (Intel Xeon)."]}}